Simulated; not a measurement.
{"formula": "(NH4)2RuCl6", "space_group": "Fm-3m", "property": "Bader charges", "method": {"name": "r²SCAN+rVV10, with Bader's analysis of the density", "program": "our DFT code", "known_error": "In our tests on over 100 crystals, our DFT code's and VASP's mean charges of an element differed by 0.01 e in the median, and by about 0.3 e at most, in perchlorates, where our DFT code's match a calculation with all the electrons."}, "notes": ["A Bader charge is not an oxidation state: in a salt it's usually smaller, and in an alloy it also counts how the atoms share the space.", "Our own script averages the atoms' charges, and gives any maximum of the density on a bond between two like atoms of a non-metal or metalloid to those atoms.", "The remaining notes are on the crystal's structure and ground state.", "Without a U, the gap in r²SCAN+rVV10 of a compound with moments on an open d shell can be several times too narrow.", "r²SCAN+rVV10 can choose the wrong magnetic order, or give one to a crystal that really has none."], "caution": "The crystal's structure or ground state is in some doubt; see the notes after the results.", "values": {"mean_charges_e": {"N": -1.13, "H": 0.49, "Ru": 1.43, "Cl": -0.52}, "mean_basin_volumes_Å3": {"N": 14.5, "H": 2.8, "Ru": 12.4, "Cl": 27.5}}, "structure": {"cell": {"a": 9.711}, "sites": [["N", "8c", 0.25, 0.25, 0.25], ["H", "32f", 0.3109, 0.3109, 0.3109], ["Ru", "4a", 0, 0, 0], ["Cl", "24e", 0.2404, 0, 0]], "relaxed_in": "r²SCAN+rVV10", "starting_structure": "a calculated one from the Open Quantum Materials Database"}, "ground_state": {"method": "r²SCAN+rVV10", "program": "our DFT code", "energy_above_hull_meV_per_atom": 0, "magnetic_order": "ferromagnetic"}, "notes_on_the_results": {"notes": ["The remaining notes are on the crystal's structure and ground state.", "A distortion to a lower symmetry strains the crystal by up to 0.5% and shifts atoms by up to 0.01 Å, which is averaged out in the structure that is given.", "The ground state leaves out spin–orbit coupling, which is strong on Ru, and can change or remove the moments, and with them the order and any gap."]}, "run_times": {"this_property": ["Our DFT code, r²SCAN+rVV10 single point with Bader charges (17 atoms, 6×6×6 k-mesh, spin-polarised): 15 s on 16 vCPUs (Intel Xeon)."]}}